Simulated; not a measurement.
{"formula": "AgInTe2", "space_group": "I-42d", "property": "the electronic and static permittivities, Born charges and optical vibrations at Γ", "method": {"name": "a repeat of the dielectric response, starting from the crystal as relaxed in r²SCAN+rVV10", "program": "VASP 6.6.1; our DFT code", "as_run": ["The electronic permittivity wasn't repeated. In r²SCAN+rVV10 the least direct gap is only 0.56 eV, and under 1 eV VASP's response needs more k-points than we give it time for. The ions' part of the permittivity wasn't repeated. The response to a field didn't converge with the k-points."], "the_first_calculation_in_general": "Perturbation theory gives the electronic permittivity and, except in most magnets, the Born charges. Where it can't take the ground state's functional, another stands in. Harmonic vibrations give the ions' part. Against measurements, r²SCAN's electronic permittivity was typically 5% off (HSE06's 2%), at worst 31% high or 66% low, and the top frequency 3%. Across 120 crystals, r²SCAN's static permittivity was typically 4% off below 20, and 21% above. Our DFT code gives the electrons' response and force constants. A repeat uses VASP. Our own scripts take slopes where runs give only forces or Berry phases, impose symmetry and sum rules, find the modes, and apply Gonze and Lee's formulas."}, "notes": ["VASP calculated the vibrations at Γ from displacements in r²SCAN+rVV10, for the crystal as our DFT code relaxed it."], "caution": "Some of these results are doubtful; see the notes after them.", "structure": {"cell": {"a": 6.481, "c": 12.74}, "sites": [["Ag", "4a", 0, 0, 0], ["In", "4b", 0, 0, 0.5], ["Te", "8d", 0.2459, 0.25, 0.125]], "relaxed_in": "r²SCAN+rVV10", "starting_structure": "a measured one from the Crystallography Open Database"}, "values": {"lowest_optical_vibration_at_Γ_in_cm⁻¹": 26, "highest_vibration_at_Γ_without_the_longitudinal_shift_in_cm⁻¹": 169}, "notes_on_the_results": {"notes": ["The electronic permittivity wasn't repeated. In r²SCAN+rVV10 the least direct gap is only 0.56 eV, and under 1 eV VASP's response needs more k-points than we give it time for. The ions' part of the permittivity wasn't repeated. The response to a field didn't converge with the k-points.", "The Born charges weren't repeated either, so only the lowest and highest transverse frequencies count as repeated.", "Optical vibrations at Γ in cm⁻¹, each with the element that has the largest share of its kinetic energy: 26 (×2, 52% Ag), 42 (38% Ag), 50 (49% Ag), 51 (×2, 43% In), 104 (×2, 70% Ag), 116 (50% Ag), 120 (100% Te), 124 (100% Te), 131 (55% Te), 134 (×2, 59% Te), 135 (100% Te), 165 (×2, 57% In), 167 (58% Te), 168 (×2, 52% Te), 169 (51% In). In a polar crystal these are the transverse frequencies."]}, "run_times": {"this_calculation": ["Our DFT code, r²SCAN+rVV10 finite-difference Γ-point phonons with their ground state (8 atoms, 600 k-points): 5.0 min on 16 vCPUs (AMD EPYC)."]}}